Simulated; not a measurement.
{"formula": "YBiO4", "space_group": "P2/c", "property": "point defect", "of": {"defect": "Bi on Y's site"}, "method": {"name": "r²SCAN supercell at one k-point, searched from several starting structures in PBEsol, relaxed in VASP, given its energies by single points in our DFT code, corrected for its size, and set against HSE06's band edges", "program": "VASP 6.6.1 for the supercells' structures, with our DFT code for their energies, our DFT code for the band edges and the permittivity, and pydefect 0.10.1 for the correction", "known_error": "This sort of defect wasn't checked systematically, but donors' levels deeper than 0.1 eV were 0.4 eV from measured ones on average, and anion vacancies' 0.6 eV; formation energies were 0.5 eV off for Schottky and Frenkel pairs, nearly all in halides, and a like calculation of neutral oxygen vacancies was 0.8 eV off. All those tests but the oxygen vacancies' had VASP's energies for the supercells, and not our DFT code's. The cells weren't relaxed again in our DFT code, which would usually change the energies only slightly."}, "notes": ["Charges from +2 to 0 were calculated, in a supercell of 72 atoms whose images lie 9.6 Å apart. There, at one mean-value k-point, away from Γ, VASP relaxed eleven defect structures with PBEsol, and then, with r²SCAN, the best at each charge that the defect held. A relaxation stops, often at its first step in the second functional, once it is predicted to gain under 4 meV more in the first or 8 meV in the second, and that gain is counted. One that runs out of steps may have up to 50 meV left. The size correction (after Kumagai and Oba) uses a static permittivity of 18 to 32 by axis.", "Only the nearest neighbours are listed, so longer bonds may be left out.", "The remaining notes are on the crystal's structure and ground state.", "The gap in r²SCAN is typically 20 to 30% too narrow, by our tests."], "caution": "Some of these results are doubtful; see the notes after them.", "structure": {"cell": {"a": 5.251, "b": 5.509, "c": 5.469, "beta": 94.39}, "sites": [["Y", "2e", 0, 0.2341, 0.25], ["Bi", "2f", 0.5, 0.7147, 0.25], ["O", "4g", 0.2442, 0.0593, 0.5709], ["O", "4g", 0.2529, 0.4508, 0.9779]], "relaxed_in": "r²SCAN", "starting_structure": "a calculated one, made by putting other elements into a structure from the Materials Project or the Crystallography Open Database and relaxing it with the learned potential PET-OMat"}, "values": {"host_band_gap_eV": 2.16, "stable_charges": null, "transition_levels": [{"charges": "+2/+1", "above_valence_band_eV": null, "below_conduction_band_eV": null}, {"charges": "+1/0", "above_valence_band_eV": null, "below_conduction_band_eV": null}], "formation_energy_with_fermi_level_at_valence_band_top_eV": {"+2": -2.46, "+1": null, "0": 0.36}, "formation_energy_with_fermi_level_in_mid_gap_eV": null, "growth_for_these_energies": {"chemical_potentials_from_elements_at_0_K_eV": {"Bi": -3.06, "Y": -9.66}, "in_equilibrium_with": ["solid Y₃BiO₇ (structure by analogy)", "solid Bi₄O₇ from the Materials Project"]}, "unpaired_electrons": {"+2": 0, "+1": 1, "0": 0}}, "ground_state": {"method": "r²SCAN", "program": "our DFT code", "energy_above_hull_meV_per_atom": 0, "magnetic_order": "none"}, "notes_on_the_results": {"notes": ["Aligned by the mean electrostatic potential, HSE06's valence-band top lies 0.81 eV below r²SCAN's, and its conduction-band bottom 0.22 eV above r²SCAN's, whose gap is 1.12 eV with the supercell's settings. These values leave out spin–orbit coupling, which widens the ground state's gap by 0.03 eV. Unless it is said below, a deep level stays put while those edges move, so its depth changes by that edge's shift.", "The formation energies and levels are from single points in our DFT code with r²SCAN, at the same k-point, on the structures that VASP relaxed: the perfect cell's and the defect's at charges of +2, +1 and 0, and also as the trapped electron distorts it. The elements' energies are our DFT code's too, as the chemical potentials are. The structures, the spins, the orbitals that decide which states count and the relaxation that follows a capture are VASP's. So are r²SCAN's own gap and band edges above.", "At a charge of +2, it has 8 O at 2.20 to 2.36 Å, where Y had 8 O at 2.30 to 2.47 Å. At a charge of 0, it has 8 O at 2.32 to 2.60 Å, where Y had 8 O at 2.30 to 2.47 Å. At a charge of +1 the defect has the localised electron. 21% of its orbital is on one Bi, with 44% in all on six O nearby. The Bi's 8 bonds to O, of 2.20 to 2.36 Å, lengthen by between 0.02 and 0.14 Å.", "By these energies the crystal can't form from O₂ at 1000 K and 1 bar (−1.10 eV for O), so the growth that needs the least of that gas is taken, whether or not it is the best.", "The following capture's numbers are only for information, and aren't settled, since the energy of one of its two charges isn't. At a charge of +1 the defect can capture a hole from the valence-band top, which frees 1.34 eV. The atoms then move, by 1.9 amu^½ Å in mass-weighted distance, and give 0.55 eV to phonons, so the emission peaks at 0.79 eV. Of that relaxation, 0.23 eV is the correction for the cell's size, mostly for the ions' polarisation beyond it. The motion and its forces are only those within the cell. By the forces that set off that motion, the phonons' mean energy is 49 meV, and so the Huang–Rhys factor is 11. That makes the band 0.39 eV wide at half its height in the cold, and 0.45 eV at 300 K. The two states' parabolas cross 0.28 eV up, which is the classical barrier to capture without light. Any error in HSE06's gap passes into these energies.", "No run was made at a negative charge, since the search stops where PBEsol shows no level of the defect's own for more electrons, so such a state isn't ruled out. Not every starting structure settled in the search for a distortion that traps an electron at a charge of +2, so a lower state at a charge of +1 may have been missed.", "At a charge of +1 the electron is loosely trapped. In our tests such ones came out up to 1.1 eV deeper than in HSE06, so that charge's energy and levels aren't settled. That charge may be the lowest in mid-gap, so the energy there isn't settled.", "These numbers aren't settled, and are only for information. The charges that came out stable are +2, +1 and 0. With the Fermi level at the valence-band top, the formation energy came out at −1.11 eV at a charge of +1. A localised carrier's energy is from an orbital of the distorted cell without it, and moves with its band edge from r²SCAN to HSE06. Counted from the valence-band top, the runs put the level (+2/+1) at 1.34 eV and the level (+1/0) at 1.48 eV. In mid-gap the formation energy came out at −0.30 eV.", "With the Fermi level less than 1.23 eV above the valence-band top its energy is below zero, so it would form until it had pushed the Fermi level back."]}, "run_times": {"this_property": ["Our DFT code, r²SCAN single point, 6 runs: from 5 s (12 atoms, 60 k-points) to 59 s (72 atoms, 1 k-point, spin-polarised, charged cell) on 4 vCPUs (Intel Xeon), summing to 3.0 min.", "Our DFT code, HSE06 single point with band energies (12 atoms, 90 k-points, bands at 1 k-point): 70 s on 16 vCPUs (AMD EPYC).", "Our DFT code, r²SCAN single point with band energies (12 atoms, 126 k-points, bands at 4 k-points): 10 s on 4 vCPUs (AMD EPYC).", "Our DFT code, r²SCAN DFPT Γ-point phonons, permittivity and Born charges with their ground state (12 atoms, 150 k-points, further k-points of its own for the field's response): 2.1 min on 16 vCPUs (AMD EPYC).", "pydefect, finite-size charge corrections, 12 runs: 2 to 4 s each on 4 vCPUs, summing to 34 s.", "Our DFT code, r²SCAN single point with band energies (12 atoms, 126 k-points, bands at 16 k-points): 11 s on 4 vCPUs (Intel Xeon).", "Its runs, timed or not, include those on the perfect crystal, and any on an element, but not those behind its hull of competing phases."]}}